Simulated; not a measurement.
{"fragment": "SiH4", "formula": "SiH4", "covered_by": "(CH3)3CN*, 5 in the cell, or 3.0 a nm²", "face": "Mo(321)", "about": "Part of a network of reactions for the thermal atomic layer deposition of Mo on itself. The slab was cut from the crystal at rev-vdW-DF2's lattice (a = 3.149 Å), and is 8.2 Å thick, with its lowest 45% of atoms held. It has narrow (110) terraces, between close-packed steps. In rev-vdW-DF2's tests of this slab with Cl, CO and an adatom, a finer k-mesh than the energies' moved an energy of adsorption by up to 0.02 eV (0.9%), a wider cell (where the site was the same) by 0.010 eV (0.5%), and more held layers by 0.007 eV (0.4%), where the percentages are of those energies' mean size.", "method": "Plane-wave PAW DFT in our DFT code. rev-vdW-DF2 made the structures and vibrations, from starts that learned potentials proposed, and r²SCAN+rVV10, optB88-vdW and RPBE are single points on those structures. optB88-vdW is close kin to rev-vdW-DF2, so their agreement shows little. RPBE has no dispersion, so it binds large fragments too weakly, to the slab and to each other. A star marks what is adsorbed. Energies are electronic, with no zero-point energy unless they say so. PET-MAD ran with D3 dispersion. The slab is Mo99, with its lowest 45 atoms held, in a cell of 1.67 nm² by 27.5 Å, with a dipole correction. Its k-mesh is 2×2 shifted for structures and 2×2 shifted for energies, which are extrapolated from a Gaussian smearing of 0.2 eV. Each energy had a search for lower electronic states. rev-vdW-DF2's also tested for a magnet, and the other methods have spin only where it found one. In a bond or a structure the slab's atoms are marked (s) and the layer's (l), and z is from the slab's highest atom under the layer alone. Atoms count as bonded within 1.22 times the sum of their covalent radii plus 0.1 Å, and hollows of different stacking aren't told apart. Wavenumbers are with the slab held still, so by the reduced mass the stretch of a bond to one of its atoms is too low, by up to about half where that atom is much the lighter. The layer is held still too, so the stretch of a heavy atom's bond to one of its light atoms can be several times too low. The layer's copies are spectators, and whatever the equation names is added to them. Every structure has that same count, which stay whole on the slab but are arranged anew, and its energy is taken against the layer alone, as its own search arranged it, which needn't be the lowest way. What is added can squeeze the spectators into the rest of a small cell, which can cost more than on a wide face at this coverage. Only a metal atom that is added, bare or in a complex, may bond to spectators, and not if one of its ligands is their like. Any other bond to one counts as another species, and so as another step. Whether such a layer would form, or last at a process's temperature, isn't tested here.", "the_layer_alone_in_rev-vdW-DF2": {"copies_by_their_bonds": {"N to 3 Mo": 4, "N to 2 Mo": 1}}, "known_errors": ["Against 9 binding energies of H, O and small molecules on Ru, Rh and Ir, derived from measurements, the mean absolute error was 0.33 eV (29% of the mean size) in rev-vdW-DF2, 0.49 (43%) in r²SCAN+rVV10, 0.33 (29%) in optB88-vdW and 0.29 (25%) in RPBE. In rev-vdW-DF2, all of them were too strong. RPBE's error is mostly that of NH₃ and two alkanes, which it binds too weakly or not at all. In rev-vdW-DF2, 7 differences between them of over 0.2 eV (0.61 on average) were 25% off, and 100% had the right sign. So rev-vdW-DF2 missed our pass mark (0.2 eV and 25%, with differences under 50% off and 85% right in sign). Trends between faces are barely tested. No measured case had a halogen, a precursor or a large ligand, or was on Mo or a compound.", "That check is of clean faces. Among spectators only two values were checked, water's binding among O on Ru and CO's barrier to burning among O on Rh (with 0.44 of a layer, against the measured 0.5), and the mean absolute error was 0.18 eV (20% of the mean size) in rev-vdW-DF2, 0.33 (37%) in r²SCAN+rVV10, 0.18 (21%) in optB88-vdW and 0.27 (30%) in RPBE. These are too few for a pass.", "A lower arrangement may exist. A fragment that is no step's reactant has seldom had such a start.", "Of 161 random states and tops on covered faces, a search twice as long from another seed found one lower by over 0.1 eV for 29 (18%), by 1.12 eV at most, and only a higher one for 25. It found one for 1 of the 2 that had none.", "In 14 random cases with no spin in the narrower cells, VASP's r²SCAN+rVV10 gave the saddles' heights over their two ends within 0.008 eV of this program's on average (1.0% of their mean size), and 0.04 eV at worst."], "search": "The learned potential PET-MAD relaxed 56 starts, and then 32 changes to the lowest. The starts brought the free molecule down onto the layer or into a hole in it, or took its poses from the clean face, so a lower form may lie behind a barrier. Some were set aside, as it broke up (36 starts). Another learned potential relaxed the lowest again. DFT relaxed 6 of the proposed structures.", "reaction": "SiH4(g) → SiH4*", "its_energy_eV": {"covered": {"rev-vdW-DF2": -1.04, "r²SCAN+rVV10": -1.32, "optB88-vdW": -0.93, "RPBE": -0.2, "range": "1.12 eV, 128% of their mean size (0.39 eV without RPBE)", "signs": "agree"}}, "entrance": "PET-MAD pressed the molecule through the layer onto the slab and lifted it off in several ways, and DFT relaxed only the highest point of the lowest one or two, with the height of its centre held and springs that keep its bonds from stretching far, which can raise it. A point whose layer then moved by over 0.8 Å is passed over, so the easiest way in may be lower. It lay 6.4 Å from the slab, and at -0.08 eV against the free molecule in rev-vdW-DF2. So no clear barrier over the gas was seen, but the potential may hide one further in. The layer moved by up to 0.3 Å in that relaxation, so a point further in may lie higher.", "in_rev-vdW-DF2": {"bonded": "Si to 3 Mo; H to 1 Mo (×3)", "bonds_to_the_slab_Å": {"Si1–Mo(s)": [2.48, 2.55, 2.66], "H2–Mo(s)": [1.81], "H4–Mo(s)": [1.93], "H5–Mo(s)": [1.86]}, "own_bonds_Å": {"Si1–H2": 1.83, "Si1–H3": 1.5, "Si1–H4": 1.67, "Si1–H5": 1.71}, "bader_charge_e": -0.73, "bader_charges_e": {"Si1": 1.48, "H2": -0.44, "H3": -0.63, "H4": -0.58, "H5": -0.56}, "work_function_eV": {"the_layer_alone": 3.45, "with_it": 3.52}, "wavenumbers_cm-1": "169 184 295 333 456 525 620 685 784 1142 1192 1317 1440 1565 2102", "to_the_nearest_spectators_Å": ["H4–H(l) 2.20", "H5–H(l) 2.28", "H4–H(l) 2.41"], "structure_Å": "Si1 0.00 0.00 1.41; H2 -0.25 -1.72 0.83; H3 0.42 -0.45 2.78; H4 -1.64 0.09 1.71; H5 0.32 1.64 1.75; Mo(s) -0.08 -1.04 -0.84; Mo(s) -2.11 0.59 -0.10; Mo(s) 0.38 2.04 -0.07; H(l) -3.81 0.47 1.70; H(l) 1.43 3.40 2.68; H(l) -2.46 -2.14 2.11"}, "notes": ["On the clean face it relaxed to SiH2* + 2 H*.", "Some of the clean face's values are from a cell of another width."], "doubts": ["Some of these results are doubtful; see the notes after them."], "notes_on_the_results": {"doubts": ["In rev-vdW-DF2 2 of 6 starts of SiH4* didn't stay as they were. The lowest of those became SiH3* + H*, 1.11 eV below the given state, which may be short-lived.", "On PET-MAD 36 of 56 starts of SiH4* broke up, so it may split where it reaches the slab, as most of those starts put it in a ready hole in the layer. Its state is only the lowest that stayed whole."]}, "run_times": ["a search for a fragment's layers with the learned potential PET-MAD (225 atoms): 6,111 s on 16 vCPUs (AMD EPYC).", "anneals by molecular dynamics, and relaxations with a learned potential, and not DFT (169 atoms): 160 s on one shared H100.", "relaxations with a learned potential, and not DFT, 2 runs (169 to 174 atoms): 2 s each on one shared H100.", "rev-vdW-DF2 relaxation of a slab in our DFT code, 11 runs (169 to 174 atoms): 235 to 906 s each on 16 vCPUs (AMD EPYC, Intel Xeon).", "rev-vdW-DF2 single point on a slab in our DFT code, with a search for lower electronic states, 7 runs (169 to 174 atoms): 81 to 2,287 s each on 16 vCPUs (AMD EPYC, Intel Xeon).", "a search for a fragment's poses with the learned potential PET-MAD (104 atoms): 295 s on 16 vCPUs (Intel Xeon).", "a search for a fragment's poses among spectators with the learned potential PET-MAD (174 atoms): 1,436 s on 16 vCPUs (AMD EPYC).", "r²SCAN+rVV10 single point on a slab in our DFT code, with a search for lower electronic states, 4 runs (169 to 174 atoms): 330 to 967 s each on 16 vCPUs (AMD EPYC, Intel Xeon).", "optB88-vdW single point on a slab in our DFT code, with a search for lower electronic states, 4 runs (169 to 174 atoms): 77 to 121 s each on 16 vCPUs (AMD EPYC, Intel Xeon).", "RPBE single point on a slab in our DFT code, with a search for lower electronic states, 4 runs (169 to 174 atoms): 76 to 166 s each on 16 vCPUs (Intel Xeon).", "rev-vdW-DF2 force constants of an adsorbate by finite differences in our DFT code (174 atoms): 2,367 s on 16 vCPUs (Intel Xeon).", "rev-vdW-DF2 relaxation with a molecule's height held in our DFT code, with the learned potential PET-MAD choosing the steps, 2 runs (174 atoms): 310 to 313 s each on 16 vCPUs (AMD EPYC)."]}